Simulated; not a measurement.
{"formula": "ZnCl2", "space_group": "I-42d", "property": "phonon spectrum", "method": {"name": "harmonic phonons by finite displacements in r²SCAN+rVV10", "program": "The DFT code for the forces and phonopy 4.13 for the interpolation, with our own scripts for the force constants and sums", "known_error": "In our tests of r²SCAN on insulators without moments, the highest optical frequency at Γ, without any longitudinal shift, was typically 1.3% from the measured one (91 crystals) and the entropy at 298 K 1.2% (62), with nine in ten within about 6 and 4%, but one soft polar mode was 30% too low."}, "notes": ["The force constants are from frozen waves at 10 distinct wavevectors, on a superlattice that is at least 14 Å across.", "The LO–TO splitting is from Born charges and ε∞ found by perturbation theory with r²SCAN.", "The optical frequencies at Γ are without the shift of the longitudinal modes.", "The sums over the modes are given whether or not the crystal survives to each temperature, and leave out anharmonicity and thermal expansion.", "An instability between the calculated wavevectors could be missed, as could a weak one to a uniform strain.", "The Debye temperature is that of a Debye spectrum with the same mean frequency, and can lie far from the usual one, which rests on the sound waves.", "Wavevectors q are in the reciprocal axes of the conventional cell.", "The remaining notes are on the crystal's structure and ground state.", "The gap of a halide in r²SCAN+rVV10 is typically 25 to 35% too narrow, by our tests."], "caution": "Some of these results are doubtful; see the notes after them.", "structure": {"cell": {"a": 5.287, "c": 10.303}, "sites": [["Zn", "4a", 0, 0, 0], ["Cl", "8d", 0.2503, 0.25, 0.125]], "relaxed_in": "r²SCAN+rVV10", "starting_structure": "a calculated one from the Materials Project"}, "values": {"has_imaginary_modes": false, "highest_frequency_cm-1": 327, "optical_frequencies_at_gamma_cm-1": [82, 82, 100, 100, 105, 121, 130, 234, 267, 267, 280, 283, 296, 296, 307], "highest_longitudinal_frequency_at_gamma_cm-1": 327, "frequencies_at_zone_boundary_cm-1": {"q = (1/2, 0, 1/2)": [38, 49, 67, 75, 85, 93, 95, 111, 112, 125, 238, 265, 277, 277, 295, 296, 308, 314], "q = (1/2, 1/2, 0)": [48, 48, 59, 59, 76, 76, 104, 104, 129, 129, 251, 251, 281, 281, 288, 288, 311, 311], "q = (0, 0, 1)": [52, 52, 82, 82, 86, 86, 93, 93, 116, 116, 259, 259, 281, 281, 288, 288, 318, 318]}, "dispersion_cm-1": {"(ζ, 0, 0)": {"ζ = 0": [0, 0, 0, 82, 86, 100, 105, 105, 121, 130, 234, 267, 280, 283, 289, 296, 307, 318], "ζ = 1/4*": [23, 31, 39, 82, 85, 87, 103, 108, 120, 128, 235, 266, 279, 281, 292, 296, 310, 314], "ζ = 1/2": [44, 52, 59, 71, 81, 90, 104, 109, 116, 123, 240, 262, 279, 280, 295, 295, 309, 313], "ζ = 3/4*": [46, 55, 70, 79, 84, 85, 101, 104, 116, 118, 250, 259, 279, 285, 288, 291, 313, 316], "ζ = 1": [52, 52, 82, 82, 86, 86, 93, 93, 116, 116, 259, 259, 281, 281, 288, 288, 318, 318]}, "(ζ, ζ, 0)": {"ζ = 0": [0, 0, 0, 82, 86, 100, 105, 105, 121, 130, 234, 267, 280, 283, 289, 296, 307, 318], "ζ = 1/8*": [16, 24, 30, 82, 85, 95, 96, 113, 120, 129, 235, 266, 280, 282, 290, 296, 309, 316], "ζ = 1/4": [30, 43, 52, 81, 83, 85, 89, 118, 118, 128, 237, 263, 279, 281, 291, 294, 310, 314], "ζ = 3/8*": [42, 49, 59, 70, 77, 79, 94, 113, 124, 130, 243, 258, 279, 281, 290, 290, 311, 312], "ζ = 1/2": [48, 48, 59, 59, 76, 76, 104, 104, 129, 129, 251, 251, 281, 281, 288, 288, 311, 311]}, "(0, 0, ζ)": {"ζ = 0": [0, 0, 0, 82, 82, 100, 100, 121, 128, 130, 234, 267, 267, 283, 296, 296, 307, 327], "ζ = 1/4*": [18, 18, 26, 82, 82, 99, 99, 120, 126, 128, 236, 269, 269, 281, 296, 296, 308, 326], "ζ = 1/2": [34, 34, 51, 81, 81, 95, 95, 117, 122, 122, 242, 273, 273, 275, 293, 293, 311, 324], "ζ = 3/4*": [47, 47, 74, 81, 81, 89, 89, 109, 117, 118, 250, 267, 278, 278, 290, 290, 315, 321], "ζ = 1": [52, 52, 82, 82, 86, 86, 93, 93, 116, 116, 259, 259, 281, 281, 288, 288, 318, 318]}}, "density_of_states": {"bin_width_cm-1": 20, "percent_of_modes": [1, 3, 10, 9, 16, 10, 7, 0, 0, 0, 0, 2, 5, 12, 14, 11, 0]}, "mean_frequency_cm-1": 173, "mean_frequency_by_element_cm-1": {"Zn": 150, "Cl": 184}, "debye_temperature_of_the_mean_frequency_K": 332, "widest_gap_cm-1": 103, "branch_groups": [{"branches": 10, "range_cm-1": [0, 131], "kinetic_energy_percent": {"Cl": 61, "Zn": 39}}, {"branches": 6, "range_cm-1": [234, 296], "kinetic_energy_percent": {"Cl": 72, "Zn": 28}}, {"branches": 2, "range_cm-1": [307, 327], "kinetic_energy_percent": {"Cl": 80, "Zn": 20}}], "zero_point_energy_meV_per_atom": 32.1, "vibrational_free_energy_meV_per_atom": {"50 K": 31, "100 K": 26, "200 K": 4, "298 K": -28, "600 K": -170, "1000 K": -417}, "vibrational_entropy_J_per_K_mol_atoms": {"50 K": 5.8, "100 K": 14.2, "200 K": 27.1, "298 K": 36.0, "600 K": 52.8, "1000 K": 65.3}, "isochoric_heat_capacity_J_per_K_mol_atoms": {"50 K": 8.9, "100 K": 15.4, "200 K": 21.3, "298 K": 23.1, "600 K": 24.5, "1000 K": 24.8}, "isochoric_specific_heat_at_298_K_J_per_g_K": 0.509, "mean_on_site_force_constant_N_per_m": {"Zn": 127, "Cl": 92}, "rms_displacement_along_one_axis_at_298_K_Å": null, "rms_displacement_along_one_axis_at_0_K_Å": null, "rms_displacement_by_axis_at_298_K_Å": null}, "measured": ["Measured on ZnCl2 (phase not stated): heat capacity 23.8 J/(K·mol of atoms) (273 to 373 K, mean over temperature range).", "Measured on ZnCl2 (phase not stated): heat capacity 71.339 J/(mol K), or 23.78 J/(K·mol of atoms) (298 K, from polynomial fit against temperature).", "Measured on ZnCl2 (phase not stated): heat capacity 71.4 J/(mol K) (273 to 373 K, mean over temperature range).", "Measured: standard entropy 111.5 J/(mol K) (α, 298 K)."], "ground_state": {"method": "r²SCAN+rVV10", "program": "dft", "energy_above_hull_meV_per_atom": 0, "magnetic_order": "none"}, "notes_on_the_results": {"notes": ["No mode is imaginary at the wavevectors that were calculated. Between them the interpolation dips to 4i cm⁻¹ in a few modes, which is probably its own error.", "The zone's boundary is listed only where a wave doubles the cell. The softest mode there has 58% of its kinetic energy on Zn and 42% on Cl.", "The displacements are unsettled and may be far off, and the sums at 50 to 200 K are less sure than the rest, since they rest on the longest waves, which the interpolation makes too soft.", "The dispersion's lines are in the reciprocal axes of the conventional cell, and run from Γ up to the wave that doubles the primitive cell. A point with * is interpolated, which is least sure for the lowest branches, and can make a real mode imaginary. At ζ = 0 the longitudinal modes have their shift for that direction. Here the interpolation may well make the lowest modes too soft."]}, "run_times": {"this_property": ["r²SCAN+rVV10 single point, 7 runs (6 atoms, 128 k-points): 10 to 21 s each on 4 vCPUs (AMD EPYC), summing to 1.7 min.", "r²SCAN+rVV10 single point, 47 runs: from 8 s to 25 s (both of those: 12 atoms, 64 k-points) on 16 vCPUs, summing to 11 min.", "r²SCAN DFPT permittivity and Born charges with their ground state (6 atoms, 75 k-points, further k-points of its own for the field's response): 12 s on 4 vCPUs (AMD EPYC).", "phonopy, phonon spectrum and thermal properties from given force constants (6 atoms): 1 s on 4 vCPUs (AMD EPYC).", "phonopy, phonon density of states from given force constants (6 atoms): 1 s on 4 vCPUs (AMD EPYC).", "phonopy, phonon dispersion from given force constants (6 atoms): 1 s on 4 vCPUs (AMD EPYC).", "Together these used 3.2 vCPU-hours."]}}